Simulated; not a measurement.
{"formula": "Sc3NbCo4", "space_group": "I4/mmm", "property": "Bader charges", "method": {"name": "r²SCAN, with Bader's analysis of the density", "program": "our DFT code", "known_error": "In our tests on over 100 crystals, our DFT code's and VASP's mean charges of an element differed by 0.01 e in the median, and by about 0.3 e at most, in perchlorates, where our DFT code's match a calculation with all the electrons."}, "notes": ["A Bader charge is not an oxidation state: in a salt it's usually smaller, and in an alloy it also counts how the atoms share the space.", "Our own script averages the atoms' charges, and gives any maximum of the density on a bond between two like atoms of a non-metal or metalloid to those atoms.", "Electrons between the atoms, as in an electride, count as an atom's unless the density has a maximum there.", "The remaining notes are on the crystal's structure and ground state.", "r²SCAN can give a metal moments that are too large, or that the real one lacks, and can choose the wrong order."], "values": {"mean_charges_e": {"Sc": 1.46, "Nb": 0.8, "Co": -1.29}, "mean_basin_volumes_Å3": {"Sc": 10.5, "Nb": 15.5, "Co": 18.7}}, "structure": {"cell": {"a": 4.416, "c": 12.512}, "sites": [["Sc", "2a", 0, 0, 0], ["Sc", "4e", 0, 0, 0.2498], ["Nb", "2b", 0, 0, 0.5], ["Co", "8g", 0, 0.5, 0.118]], "relaxed_in": "r²SCAN", "starting_structure": "a calculated one from the Alexandria database"}, "ground_state": {"method": "r²SCAN", "program": "our DFT code", "energy_above_hull_meV_per_atom": 0, "magnetic_order": "ferromagnetic"}, "run_times": {"this_property": ["Our DFT code, r²SCAN single point with Bader charges (8 atoms, 800 k-points, spin-polarised): 81 s on 4 vCPUs (AMD EPYC)."]}}